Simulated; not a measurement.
{"formula": "FeAuSb6", "space_group": "C2/m", "property": "orbital make-up of the electronic states", "method": {"name": "r²SCAN+rVV10, with Löwdin's projections of the states", "program": "our DFT code", "known_error": "In our tests on 61 crystals, our DFT code and VASP agreed within 0.05 eV on a centre and 1 point on a share nine times in ten, but another choice of orbitals often changes a share by 10 to 60% of itself, and typically moves a centre by 0.1 eV, or by 0.3 for an early metal's d and 0.7 for a metal's p."}, "notes": ["Our DFT code projects the states on free atoms' orbitals, made orthogonal by Löwdin's method, and our own script averages over energy, so counts and shares are approximate.", "A shell's centre is the mean energy of the middle 80% of its filled states, over all its element's atoms, and its marks are the means around their 10% and 90% points. Its count includes its share of the bonds, so a formally empty shell has one too.", "Energies are from the Fermi level, and states are counted down to −12 eV, or −17 for Sb 5s and Sb 5p. A shell may have gaps between its marks, so its centre is a mean and needn't be a level. Weight in a distant band can pull a mark far out, and the centre too.", "Densities of states are of both spins, and are converged to about 5%, except beside narrow peaks and in dips. Those at the Fermi level are averaged over about 0.1 eV, so beside a steep edge they take in its tail.", "The rest of the states lies in shells that aren't named, such as most elements' outer s, or in no orbital, as between the atoms. Most metals' empty p shells aren't projected on, so their neighbours' counts and shares take in part of that weight.", "These states are calculated without spin–orbit coupling, which would split Au 5d and Sb 5p.", "The remaining notes are on the crystal's structure and ground state.", "r²SCAN puts the magnetic metals Cr, Fe and Co too low in energy beside many of their compounds, so one that has been made can seem unstable, most of all where that element is among its competing phases.", "r²SCAN+rVV10 can give a metal moments that are too large, or that the real one lacks, and can choose the wrong order."], "structure": {"cell": {"a": 13.159, "b": 9.282, "c": 9.353, "beta": 134.4}, "sites": [["Fe", "4e", 0.25, 0.25, 0], ["Au", "4f", 0.25, 0.25, 0.5], ["Sb", "4i", 0.1421, 0, 0.2915], ["Sb", "4i", 0.1766, 0, 0.0185], ["Sb", "8j", 0.0156, 0.3449, 0.8577], ["Sb", "8j", 0.1533, 0.1599, 0.6694]], "relaxed_in": "r²SCAN+rVV10", "starting_structure": "a calculated one from the Alexandria database"}, "values": {"filled_shells": {"Fe 3d": {"electrons_per_atom": 7.1, "centre_eV": -1.86, "lower_mark_eV": -3.7, "upper_mark_eV": -0.8}, "Au 5d": {"electrons_per_atom": 9.5, "centre_eV": -5.9, "lower_mark_eV": -7.1, "upper_mark_eV": -4.5}, "Sb 5s": {"electrons_per_atom": 1.7, "centre_eV": -9.74, "lower_mark_eV": -12.2, "upper_mark_eV": -4.6}, "Sb 5p": {"electrons_per_atom": 3.3, "centre_eV": -3.63, "lower_mark_eV": -8.0, "upper_mark_eV": -1.3}}, "states_at_the_fermi_level_per_eV_per_atom": 0.36, "mean_states_per_eV_per_atom_in_ranges_from_the_fermi_level": {"−1.5 to 0 eV": 0.48, "−0.3 to 0 eV": 0.27, "0 to 0.3 eV": 0.52, "0 to 1.5 eV": 0.53}, "shares_at_the_fermi_level_percent": {"Sb 5p": 51, "Fe 3d": 25, "Sb 5s": 12, "Au 5d": 7, "the rest": 5}, "states_at_the_fermi_level_per_eV_per_atom_of_its_element": {"Fe 3d": 0.72, "Au 5d": 0.2, "Sb 5s": 0.058, "Sb 5p": 0.25}}, "ground_state": {"method": "r²SCAN+rVV10", "program": "our DFT code", "energy_above_hull_meV_per_atom": 42, "magnetic_order": "ferromagnetic"}, "notes_on_the_results": {"notes": ["Within 1.5 eV of the Fermi level the density of states, per eV and atom and averaged over about 0.1 eV, is highest (0.92) at the lower end of that range. Within 1.5 eV of the Fermi level it is lowest (0.15) at −0.45 eV."]}, "run_times": {"this_property": ["Our DFT code, r²SCAN+rVV10 single point with density of states (16 atoms, 6×6×6 k-mesh, 10×10×10 k-mesh for the density of states, spin-polarised): 9.3 min on 16 vCPUs (Intel Xeon)."]}}